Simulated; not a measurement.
{"formula": "Sc6SbAs2P3", "space_group": "C2/m", "property": "band gap", "method": {"name": "HSE06, without phonons or spin–orbit coupling, but for the values that name the coupling", "program": "dft", "known_error": "In our tests HSE06 closed several narrow gaps, of up to 0.3 eV, and an optical one of 0.75 eV. A zero can also be false where the real crystal has a lower symmetry."}, "structure": {"cell": {"a": 16.862, "b": 3.848, "c": 7.759, "beta": 103.55}, "sites": [["Sc", "4i", 0.1665, 0, 0.5875], ["Sc", "4i", 0.1745, 0, 0.0832], ["Sc", "4i", 0.4986, 0, 0.2694], ["Sb", "2a", 0, 0, 0], ["As", "4i", 0.3329, 0, 0.6658], ["P", "2c", 0, 0, 0.5], ["P", "4i", 0.3342, 0, 0.168]], "relaxed_in": "r²SCAN", "starting_structure": "a calculated one from the Alexandria database"}, "values": {"band_gap_eV": 0.0, "band_gap_with_spin_orbit_eV": 0.0}, "ground_state": {"method": "r²SCAN", "program": "dft", "energy_above_hull_meV_per_atom": 28, "band_gap_eV": 0.0, "band_gap_with_spin_orbit_eV": 0.0, "magnetic_order": "none"}, "notes_on_the_results": {"notes": ["When HSE06 is made self-consistent with spin–orbit coupling, there is still no gap."]}, "run_times": {"this_property": ["HSE06 single point with band energies (12 atoms, 80 k-points, bands at 2 k-points): 1.8 min on 16 vCPUs (Intel Xeon).", "r²SCAN+SOC single point with band energies (12 atoms, 135 k-points, with a search for the band edges over many further k-points): 30 s on 16 vCPUs (Intel Xeon).", "HSE06+SOC single point with band energies (12 atoms, 80 k-points, bands at 1 k-point): 3.8 min on 32 vCPUs (Intel Xeon).", "Together these used 2.7 vCPU-hours."]}}